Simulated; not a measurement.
{"formula": "Ti4Ni15Ga", "space_group": "P4/mmm", "property": "relaxed structure and formation energy", "method": {"name": "r²SCAN", "program": "dft", "known_error": "On alloys and other crystals with few anions or none in our tests, it missed measured formation enthalpies by 0.05 eV per atom and volumes by 1.5% on average. Its competing phases and elements may have used any of our builds. Put on one zero, their energies agreed within 0.13 meV per atom in nine of ten, but about one magnetic run in fifty ended in another state."}, "notes": ["A learned potential took the relaxation's first steps, and DFT finished it. No distortion of lower symmetry was looked for, except any that an order of spins or orbitals brings, so the crystal may be unstable against one.", "The hull is built from a list of measured and predicted phases of these elements, in the same method. Most of those were relaxed by a learned potential and then loosely by DFT, which in a few left the potential's cell as it was.", "In our tests the cohesive energies of 22 transition metals missed by 0.4 eV per atom on average, and a compound carries its elements' errors in proportion.", "The states at the Fermi level are averaged over about 0.1 eV.", "A label such as Ti1 counts that element's sites, in the structure's order.", "The formation energy is relative to ω-Ti (lower in r²SCAN than its usual form), ferromagnetic fcc Ni and α-Ga.", "Our list of phases has no other structure of this formula, so none was compared."], "caution": "Some of these results are doubtful; see the notes after them.", "values": {"formation_energy_eV_per_atom": -0.431, "energy_above_hull_meV_per_atom": 2, "cohesive_energy_eV_per_atom": 5.0, "band_gap_eV": 0.0, "states_at_fermi_level_per_eV_per_atom": 0.27, "unenhanced_sommerfeld_coefficient_mJ_per_K2_per_mol_of_atoms": 0.63, "density_g_per_cm3": 8.38, "volume_Å3_per_atom": 11.31, "magnetic_order": "ferromagnetic", "kind_of_order_is_decided_in_this_method": false, "net_moment_μB_per_formula_unit": 0.22, "dimensions_of_bonding": 3, "is_polar": false, "nearest_neighbours_Å": {"Ti–Ni": 2.49, "Ni–Ga": 2.5, "Ni–Ni": 2.5}, "neighbours": {"Ti1 and Ti2": "12 Ni at 2.49 to 2.56 Å [cuboctahedron]", "Ni1": "8 Ni at 2.50 Å and 4 Ga at 2.52 Å [cuboctahedron]", "Ni2, Ni3, Ni4 and Ni6": "8 Ni at 2.52 Å and 4 Ti at 2.51 to 2.56 Å [cuboctahedron]", "Ni5": "2 Ti at 2.49 Å, 8 Ni (2 at 2.50 and 6 at 2.52 Å) and 2 Ga at 2.50 Å [cuboctahedron]", "Ga": "12 Ni (8 at 2.50 and 4 at 2.52 Å) [cuboctahedron]"}, "shortest_distances_of_other_pairs_Å": {"Ti–Ga": 3.49, "Ti–Ti": 3.57, "Ga–Ga": 3.57}, "lowest_mixture_of_other_formulas": [{"formula": "TiNi3", "space_group": "P6_3/mmc", "share_of_atoms": 0.6, "formation_energy_eV_per_atom": -0.465, "structure_is_from": "the Materials Project"}, {"formula": "TiNi6Ga", "space_group": "P4/mmm", "share_of_atoms": 0.4, "formation_energy_eV_per_atom": -0.383, "structure_is_from": "the Materials Project"}], "energy_above_that_mixture_meV_per_atom": 2}, "structure": {"cell": {"a": 3.567, "c": 17.771}, "sites": [["Ti", "2g", 0, 0, 0.1965], ["Ti", "2g", 0, 0, 0.3989], ["Ni", "1c", 0.5, 0.5, 0], ["Ni", "2e", 0, 0.5, 0.5], ["Ni", "2h", 0.5, 0.5, 0.199], ["Ni", "2h", 0.5, 0.5, 0.4], ["Ni", "4i", 0, 0.5, 0.0989], ["Ni", "4i", 0, 0.5, 0.2995], ["Ga", "1a", 0, 0, 0]], "relaxed_in": "r²SCAN", "before_relaxation": {"source": "a calculated one from the Alexandria database", "space_group": "P4/mmm", "cell": {"a": 3.606, "c": 17.971}, "sites": [["Ti", "2g", 0, 0, 0.1964], ["Ti", "2g", 0, 0, 0.3989], ["Ni", "1c", 0.5, 0.5, 0], ["Ni", "2e", 0, 0.5, 0.5], ["Ni", "2h", 0.5, 0.5, 0.1994], ["Ni", "2h", 0.5, 0.5, 0.4002], ["Ni", "4i", 0, 0.5, 0.0995], ["Ni", "4i", 0, 0.5, 0.2999], ["Ga", "1a", 0, 0, 0]]}}, "notes_on_the_results": {"notes": ["The relaxed crystal is itself among the listed phases, one from Alexandria.", "The magnetic order is undecided, since the lowest states are too close to rank with confidence. DFT often gives a metal weak moments that the real one lacks, so this one's may not be real."]}, "run_times": {"relaxation_and_ground_state": ["The learned potential PET-OMat, first guess at the structure, which DFT may not use (20 atoms): 9 s on 4 vCPUs (AMD EPYC).", "r²SCAN single point, 5 runs (20 atoms): from 22 s (144 k-points, light settings) to 39 s (162 k-points, spin-polarised, light settings) on 4 vCPUs (Intel Xeon), summing to 2.7 min.", "r²SCAN single point, 7 runs: from 18 s (20 atoms, 1,014 k-points) to 4.3 min (40 atoms, 72 k-points, spin-polarised, light settings) on 16 vCPUs, summing to 10 min.", "r²SCAN relaxation (20 atoms, 256 k-points, spin-polarised, 5 steps): 43 s on 16 vCPUs (Intel Xeon).", "r²SCAN single point with band energies (20 atoms, 1,014 k-points, bands at 124 k-points, spin-polarised): 1.7 min on 16 vCPUs (Intel Xeon).", "Together these used 3.6 vCPU-hours."]}}